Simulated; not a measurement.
{"formula": "CaMg30TiO32", "space_group": "P4/mmm", "property": "effective masses", "method": {"name": "r²SCAN+U without spin–orbit coupling or phonons, as the bare bands' conductivity masses, averaged over each edge's carriers at 300 K", "program": "The DFT code and BoltzTraP2 26.3.1"}, "notes": ["A carrier's mass is the harmonic mean over directions.", "The distance to the next band is the least at one k-point, among the states within 0.1 eV of the edge.", "A density-of-states mass is that of one band with both spins which would hold as many carriers.", "The moments are held in their order, which a real crystal may have lost at 300 K. Another order, even of nearly the same energy, can halve or double a heavy mass.", "Values are capped at 50 mₑ. A heavier mass is only rough, and the interpolation's noise can make it far too light.", "The calculated cell is nearly 32 copies of a smaller one. That folds the bands, so the next band can be the same one, brought from another wavevector.", "These masses can depend strongly on the U, and with the same U two codes differed by a quarter in one of our tests. Real carriers in such a crystal may hop as small polarons, which are left out.", "The remaining notes are on the crystal's structure and ground state.", "In our tests on oxides, the gap in r²SCAN with a U missed measured ones by 0.5 eV on average, and was about as often too wide as too narrow.", "r²SCAN+U can choose the wrong magnetic order, or give one to a crystal that really has none."], "caution": "Some of these results are doubtful; see the notes after them.", "structure": {"cell": {"a": 8.468, "c": 8.489}, "sites": [["Ca", "1a", 0, 0, 0], ["Mg", "1b", 0, 0, 0.5], ["Mg", "1d", 0.5, 0.5, 0.5], ["Mg", "2e", 0, 0.5, 0.5], ["Mg", "2f", 0, 0.5, 0], ["Mg", "4j", 0.2509, 0.2509, 0], ["Mg", "4k", 0.2503, 0.2503, 0.5], ["Mg", "8s", 0.2532, 0, 0.2535], ["Mg", "8t", 0.2502, 0.5, 0.2517], ["Ti", "1c", 0.5, 0.5, 0], ["O", "2g", 0, 0, 0.2625], ["O", "2h", 0.5, 0.5, 0.261], ["O", "4i", 0, 0.5, 0.2527], ["O", "4l", 0.2621, 0, 0], ["O", "4m", 0.2517, 0, 0.5], ["O", "4n", 0.2469, 0.5, 0], ["O", "4o", 0.2488, 0.5, 0.5], ["O", "8r", 0.2499, 0.2499, 0.2496]], "relaxed_in": "r²SCAN+U (U = 1.4 eV on Ti)", "starting_structure": "a calculated one from the Materials Project"}, "values": {"electron_mass_mₑ": 0.37, "electron_density_of_states_mass_mₑ": 0.26, "effective_density_of_conduction_states_at_300_K_per_cm3": 3.4e+18, "distance_to_the_next_conduction_band_of_its_spin_eV": 0.43, "distance_to_the_conduction_bottom_of_the_other_spin_eV": 0.04, "hole_mass_mₑ": "over 50", "hole_masses_by_direction_mₑ": {"in the ab plane": "over 50", "along c": "over 50"}, "hole_density_of_states_mass_mₑ": 20, "effective_density_of_valence_states_at_300_K_per_cm3": 2.3e+21, "distance_to_the_next_valence_band_of_its_spin_eV": 0.0, "distance_to_the_valence_top_of_the_other_spin_eV": "over 3"}, "ground_state": {"method": "r²SCAN+U", "program": "dft", "energy_above_hull_meV_per_atom": 32, "magnetic_order": "ferromagnetic", "kind_of_order_is_decided_in_this_method": false}, "notes_on_the_results": {"notes": ["Holes: 240 mₑ in the ab plane and 150 along c, with a harmonic mean of 200. Their density-of-states mass, that of one band with both spins which would hold as many carriers as all their valleys do, is 20.4 mₑ. Two bands of one spin meet at the edge, to within 5 meV. The other spin's edge lies about 3.99 eV lower.", "The remaining notes are on the crystal's structure and ground state.", "The lowest calculated mixture of competing phases rests on the fitted energy of Ti, with which that metal's compounds are usually off by 0.1 eV for each of its atoms, and seldom by over 0.3. Alloys and other metal-rich compounds of Ti are left out in r²SCAN+U, and one of them might lower the mixture.", "The magnetic order is undecided, since the lowest states are too close to rank with confidence. The spins lie 8.5 Å or more apart and hardly couple, so they would be paramagnetic at all but the lowest temperatures."], "on_the_method": {"known_error": "We have no test on magnets or on bands as narrow as its holes', whose masses depend strongly on the functional and the U, and whose real carriers often hop as small polarons."}}, "run_times": {"this_property": ["r²SCAN+U single point with band energies, 5 runs (64 atoms, 96 k-points, spin-polarised): from 71 s (bands at 18 k-points) to 11 min (bands at 320 k-points) on 16 vCPUs, summing to 22 min.", "BoltzTraP2, band interpolation and Boltzmann transport (64 atoms, 4 bands, 93 irreducible k-points): 3 s on 4 vCPUs (AMD EPYC).", "Together these used 5.9 vCPU-hours."]}}